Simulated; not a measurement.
{"formula": "RbKMnBr4", "space_group": "P2_1/m", "property": "magnetic ground state among collinear orders", "method": {"name": "r²SCAN+U+rVV10 (U = 1.7 eV on Mn)", "program": "dft", "known_error": "On oxides and halides with a U in our tests, it told rightly whether a magnet has a net moment or is an antiferromagnet in 158 of 184, missed measured ordered moments by 0.3 μB on average, and gave an order to 10 of 11 that really have none. Its competing phases and elements may have used any of our builds. Put on one zero, their energies agreed within 0.13 meV per atom in nine of ten, but about one magnetic run in fifty ended in another state."}, "notes": ["The moments are spins alone, and a site's is that within a sphere whose radius is about 0.4 of its atom's shortest bond.", "In our tests on five chlorides and bromides, the gap in r²SCAN with a U was up to 1.5 eV too narrow."], "caution": "Some of these results are doubtful; see the notes after them.", "values": {"magnetic_order": "antiferromagnetic", "kind_of_order_is_decided_in_this_method": true, "net_moment_μB_per_formula_unit": 0.0, "site_moments_μB": {"Mn": [4.39, -4.39]}, "list_of_orders": [{"order": "the ground state's order (spins opposed in half of the Mn–Mn pairs at 5.84 Å, half at 6.71 Å and all at 7.40 Å)", "energy_meV_per_magnetic_atom": -0.8}, {"order": "spins opposed in half of the Mn–Mn pairs at 5.84 Å, half at 6.71 Å and none at 7.40 Å", "energy_meV_per_magnetic_atom": -0.6}, {"order": "spins opposed in all of the Mn–Mn pairs at 5.84 Å, none at 6.71 Å and all at 7.40 Å", "energy_meV_per_magnetic_atom": -0.5}, {"order": "spins opposed in all of the Mn–Mn pairs at 5.84 Å, half at 6.71 Å and all at 7.40 Å", "energy_meV_per_magnetic_atom": -0.5}, {"order": "parallel spins", "energy_meV_per_magnetic_atom": 0}]}, "structure": {"cell": {"a": 7.4, "b": 7.42, "c": 9.276, "beta": 108.46}, "sites": [["Rb", "2e", 0.2362, 0.25, 0.4342], ["K", "2e", 0.2785, 0.25, 0.946], ["Mn", "2e", 0.7228, 0.25, 0.8065], ["Br", "2e", 0.9158, 0.25, 0.081], ["Br", "2e", 0.9141, 0.25, 0.6281], ["Br", "4f", 0.5084, 0.0073, 0.25]], "relaxed_in": "r²SCAN+U+rVV10 (U = 1.7 eV on Mn)", "starting_structure": "a calculated one from the Alexandria database"}, "ground_state": {"method": "r²SCAN+U+rVV10", "program": "dft", "energy_above_hull_meV_per_atom": 28}, "notes_on_the_results": {"notes": ["By their coarse meshes of k-points, the list's energies can be several meV off.", "The lowest orders that were compared lie within 1 meV per magnetic atom of each other, so in this method the crystal would order only below about 10 K, if at all, unless other pairs of spins couple more strongly.", "Spins are opposed in half of the Mn–Mn pairs at 5.84 Å and in half at 6.71 Å. The spins form alternating (110) layers, 5.1 Å apart.", "This is the lowest state found from ten collinear starts. The list's distances and energies, per Mn, are from rougher runs with fewer k-points, on the structure relaxed from parallel spins. With the full k-points, and relaxed only where that promised a gain, this state lies 0.7 meV per Mn below parallel spins. Relaxing this order promised next to no gain, so its structure is the one to which the parallel start relaxed. The list leaves out further states, from −0.4 up."]}}